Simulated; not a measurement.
{"formula": "C6H4MoN6O8Zn2", "space_group": "I-42m", "property": "refractive index and optical absorption", "method": {"name": "r²SCAN+rVV10 by independent particles, moved to HSE06's gap, without excitons, local fields, phonons or spin–orbit coupling", "program": "dft", "known_error": "In our tests on 54 crystals with direct gaps over 1.2 eV, it missed the refractive index measured below the gap by 3% on average, while Abbe numbers were about a quarter too high, and absorption near the edge was often only half the measured."}, "notes": ["The onsets share the error of HSE06's gap. In our tests on 25 oxides of early transition metals to which it gave 2 to 4 eV, HSE06 missed the measured gap, mostly an edge of absorption, by 0.4 eV on average, and was usually too wide.", "Coordinates of k are in the reciprocal axes of the conventional cell.", "The remaining notes are on the crystal's structure and ground state.", "The gap in r²SCAN+rVV10 is typically 20 to 30% too narrow, by our tests."], "caution": "The crystal's structure or ground state is in some doubt; see the notes after the results.", "values": {"refractive_index_at_long_wavelengths": 1.7, "electronic_permittivity": 2.9, "refractive_index_at_589_nm": 1.78, "refractive_index_at_589_nm_by_polarisation": {"across c": 1.68, "along c": 1.96}, "birefringence_at_long_wavelengths": 0.186, "birefringence_at_589_nm": 0.277, "abbe_number": 11, "onset_of_direct_absorption_at_1_per_μm_eV": 3.51, "onset_above_band_gap_eV": 0.0, "onset_of_direct_absorption_at_10_per_μm_eV": 3.53, "direct_absorption_at_589_nm_per_μm": 0, "efficiency_of_an_ideal_solar_cell_0.5_μm_thick_by_direct_absorption_percent": 1.2}, "structure": {"cell": {"a": 13.577, "c": 9.349}, "sites": [["Zn", "8f", 0.3052, 0, 0], ["Mo", "4d", 0, 0.5, 0.25], ["C", "8i", 0.1655, 0.1655, 0.0029], ["C", "16j", 0.1621, 0.2345, 0.7986], ["O", "16j", 0.0424, 0.4017, 0.1433], ["O", "16j", 0.0744, 0.1881, 0.2034], ["N", "8i", 0.141, 0.141, 0.1456], ["N", "16j", 0.1188, 0.2357, 0.9294], ["H", "16j", 0.1392, 0.2842, 0.7149]], "relaxed_in": "r²SCAN+rVV10", "starting_structure": "a measured one from the Crystallography Open Database"}, "ground_state": {"method": "r²SCAN+rVV10", "program": "dft", "energy_above_hull_meV_per_atom": 407, "magnetic_order": "none"}, "notes_on_the_results": {"notes": ["Every transition is moved up by 0.75 eV, which makes the least direct gap 3.51 eV, as in HSE06. That is also its band gap.", "The transition across r²SCAN+rVV10's least direct gap, at the zone-boundary point k = (1, 0, 0), is weak: its Kane energy 2|p|²/m is 0.84 eV, as a mean over polarisations (0.00 across c and 2.5 along c). The first transition at that point whose mean Kane energy is 1 eV or more lies 0.33 eV higher. But absorption is strong just above that gap, so the transition across the least direct gap doesn't describe the edge.", "The polarisations' onsets lie close together: their spread, from where one reaches 1 per μm to where all do, is 0.05 eV.", "Up to 11 eV, the mean ε₂, smoothed by 0.1 eV, has 6 peaks, of which the lowest in energy and the most prominent are 4.9 at 3.8 eV, 2.5 at 5.5 eV, 2.5 at 5.9 eV and 2.9 at 8.6 eV.", "The remaining notes are on the crystal's structure and ground state.", "The crystal's relaxation moved far from the starting structure.", "Its volume ends 7% smaller and its cell's c ends 7% shorter than in the measured structure from which it began."]}, "run_times": {"this_property": ["HSE06 single point with band energies (54 atoms, 3×3×3 k-mesh, bands at 4 k-points): 89 s on 32 vCPUs (AMD EPYC).", "r²SCAN+rVV10 single point with independent-particle optics (54 atoms, 3×3×3 k-mesh, 330 bands, k·p interpolation between the k-points): 66 s on 16 vCPUs (AMD EPYC).", "r²SCAN+rVV10 single point with independent-particle optics (54 atoms, 3×3×3 k-mesh, 1 k-point for the optics, 98 empty bands): 58 s on 16 vCPUs (AMD EPYC).", "Together these used 81 vCPU-minutes."]}}